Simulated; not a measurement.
{"formula": "Zn2MnF6", "space_group": "R3", "property": "band gap and magnetic moments under pressure", "method": {"name": "r²SCAN+U (U = 1.7 eV on Mn), from cells of slightly less and more volume with the shape and atoms relaxed, at 0 K", "program": "dft", "known_error": "In our tests of r²SCAN on nine mostly stiff crystals without moments, the gap's dE/d ln V was on average 1.0 eV from the measured one and its dE/dP 7 meV per GPa, though a soft crystal's error per GPa can be many times that, and those tests say nothing of a magnet's slopes."}, "notes": ["The remaining notes are on the crystal's structure and ground state.", "In our tests on five chlorides and bromides, the gap in r²SCAN with a U was up to 1.5 eV too narrow. We have tested no fluoride, whose gap may be several eV too narrow.", "r²SCAN+U can choose the wrong magnetic order, or give one to a crystal that really has none."], "caution": "Some of these results are doubtful; see the notes after them.", "values": {"gap_slope_with_pressure_meV_per_GPa": 3.5, "gap_slope_with_log_volume_eV": -0.2, "least_direct_gap_slope_with_log_volume_eV": -0.2, "log_moment_slope_with_log_volume": 0.0, "hydrostatic_bulk_modulus_GPa": 58.7}, "structure": {"cell": {"a": 5.349, "c": 14.078}, "sites": [["Zn", "3a", 0, 0, 0], ["Zn", "3a", 0, 0, 0.2011], ["Mn", "3a", 0, 0, 0.5043], ["F", "9b", 0.0091, 0.3403, 0.5936], ["F", "9b", 0.0344, 0.6314, 0.7667]], "relaxed_in": "r²SCAN+U (U = 1.7 eV on Mn)", "starting_structure": "a calculated one from the Alexandria database"}, "ground_state": {"method": "r²SCAN+U", "program": "dft", "energy_above_hull_meV_per_atom": 69, "band_gap_eV": 2.82, "magnetic_order": "ferromagnetic", "kind_of_order_is_decided_in_this_method": false}, "notes_on_the_results": {"notes": ["With 2% less and more volume (steps of 0.02 in ln V), and the shape and atoms relaxed, in the same magnetic order, the pressure changes by +1.20 and −1.15 GPa, which is a bulk modulus of 58.7 GPa. Each 1% of volume changes a by 0.31% and c by 0.38%.", "The r²SCAN+U gap changes by +7 meV when squeezed and by −1 meV when stretched, so dE/d ln V is −0.20 eV and dE/dP is 3.5 meV per GPa. The two sides differ, so that slope is rough.", "The gap stays direct, so the least direct gap has nearly the same slope.", "The integral of the spin density's size, which is 0.56 μB per atom, changes by 0.00% when squeezed and by 0.00% when stretched, so d ln m/d ln V is 0.00. The net moment doesn't change.", "A slope of under 1 eV in the volume is within the method's error, so even its sign is unsure.", "The remaining notes are on the crystal's structure and ground state.", "The magnetic order is undecided, since the lowest states are too close to rank with confidence.", "The gap depends on the order: in r²SCAN+U and on the same k-points, another state, with opposed spins and no net moment, has a gap that is 0.17 eV wider."]}, "run_times": {"this_property": ["r²SCAN+U relaxation in a fixed cell, 5 runs (9 atoms, 7×7×7 k-mesh, spin-polarised): from 10 s (1 step) to 21 s (4 steps) on 16 vCPUs (AMD EPYC), summing to 82 s.", "r²SCAN+U single point with band energies, 3 runs (9 atoms, 7×7×7 k-mesh, bands at 51 k-points, spin-polarised): 6 to 10 s each on 16 vCPUs (AMD EPYC), summing to 26 s.", "Together these used 29 vCPU-minutes."]}}